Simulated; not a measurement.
{"formula": "V3Ir4Al8", "space_group": "Pm-3m", "property": "magnetic moments under pressure", "method": {"name": "r²SCAN, from cells of slightly less and more volume with the shape and atoms relaxed, at 0 K", "program": "dft", "known_error": "In our tests of r²SCAN on three strongly magnetic metals, the net moment's fall with pressure was within 12% of the measured one in two of them, but three times too small in YFe₂, and in 29 crystals whose d ln m/d ln V was 1 or more, another meta-GGA found no magnetic order in half, and typically differed by a factor of two in the rest."}, "notes": ["The values leave out spin–orbit coupling.", "The remaining notes are on the crystal's structure and ground state.", "r²SCAN can give a metal moments that are too large, or that the real one lacks, and can choose the wrong order."], "structure": {"cell": {"a": 6.012}, "sites": [["V", "3c", 0, 0.5, 0.5], ["Ir", "1b", 0.5, 0.5, 0.5], ["Ir", "3d", 0.5, 0, 0], ["Al", "8g", 0.243, 0.243, 0.243]], "relaxed_in": "r²SCAN", "starting_structure": "a guess, made by putting other elements into another crystal's structure, and relaxing or resizing it with learned potentials"}, "values": {"log_moment_slope_with_log_volume": 0.78, "hydrostatic_bulk_modulus_GPa": 177}, "ground_state": {"method": "r²SCAN", "program": "dft", "energy_above_hull_meV_per_atom": 0, "magnetic_order": "ferromagnetic"}, "notes_on_the_results": {"notes": ["With 2% less and more volume (steps of 0.02 in ln V), and the shape and atoms relaxed, in the same magnetic order, the pressure changes by +3.70 and −3.39 GPa, which is a bulk modulus of 177 GPa.", "The integral of the spin density's size, which is 0.59 μB per atom, changes by −1.55% when squeezed and by +1.57% when stretched, so d ln m/d ln V is 0.78. The net moment changes by −0.098 and +0.102 μB per formula unit."]}, "run_times": {"this_property": ["r²SCAN relaxation in a fixed cell, 3 runs (15 atoms, 500 k-points, spin-polarised, 3 steps): 13 to 15 s each on 16 vCPUs (AMD EPYC), summing to 42 s."]}}